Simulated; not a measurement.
{"formula": "RbAgRuF6", "space_group": "P312", "property": "a calculation that gave no result", "of": {"calculation": "a calculation of field gradients", "settings": {"element": "Rb", "spin_orbit": false}}, "method": {"name": "a calculation of field gradients, for the crystal as relaxed in r²SCAN", "program": "dft"}, "notes": ["The remaining notes are on the crystal's structure and ground state.", "r²SCAN can choose the wrong magnetic order, or give one to a crystal that really has none."], "caution": "The crystal's structure or ground state is in some doubt; see the notes after the results.", "structure": {"cell": {"a": 6.038, "c": 5.45}, "sites": [["Rb", "1a", 0, 0, 0], ["Ag", "1d", "1/3", "2/3", 0.5], ["Ru", "1f", "2/3", "1/3", 0.5], ["F", "6l", 0.4031, 0.0615, 0.6933]], "relaxed_in": "r²SCAN", "starting_structure": "a calculated one from the Alexandria database"}, "ground_state": {"method": "r²SCAN", "program": "dft", "energy_above_hull_meV_per_atom": 33, "magnetic_order": "ferromagnetic", "kind_of_order_is_decided_in_this_method": false}, "notes_on_the_results": {"notes": ["The electrons settled in another state when they were calculated again.", "The remaining notes are on the crystal's structure and ground state.", "The magnetic order is undecided, since the lowest states are too close to rank with confidence.", "Without a U, the gap in r²SCAN of a compound with moments on an open d shell can be several times too narrow.", "The ground state leaves out spin–orbit coupling, which is strong on Ru, and can change or remove the moments, and with them the order and any gap."]}, "run_times": {"this_calculation": ["r²SCAN single point with electric field gradients, 2 runs (9 atoms, 288 k-points, spin-polarised): 72 to 73 s each on 4 vCPUs (Intel Xeon)."]}}